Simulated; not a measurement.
{"formula": "PdSeS", "space_group": "P2_12_12_1", "property": "electronic permittivity and Born charges", "method": {"name": "HSE06 perturbation theory, with the ions held, on the structure from r²SCAN+rVV10", "program": "dft", "known_error": "In our tests of HSE06 on 19 crystals without moments, the electronic permittivity was typically 2% from the measured one, and at worst 35% too low."}, "notes": ["The indices and the reflectance, at normal incidence, hold well below the gap and above the vibrations, and the polarisability is by Clausius and Mossotti's relation. A single permittivity is a mean over directions, and the single index and the reflectance follow from the mean electronic permittivity. The principal indices are listed lowest first, and the birefringence is their spread.", "Tensors have x along a and y in the plane of a and b, and a Born tensor is that of the atom at its site's listed position, with a row for each direction of the field.", "The structure's stability wasn't tested in HSE06."], "caution": "Some of these results are doubtful; see the notes after them.", "structure": {"cell": {"a": 5.621, "b": 5.73, "c": 7.647}, "sites": [["Pd", "4a", 0.0207, 0.0075, 0.4997], ["Se", "4a", 0.1239, 0.6139, 0.4061], ["S", "4a", 0.0933, 0.8838, 0.9177]], "relaxed_in": "r²SCAN+rVV10", "starting_structure": "a calculated one from the Materials Project"}, "values": {"electronic_permittivity": 10.5, "refractive_index": 3.25, "principal_refractive_indices": [2.475, 3.564, 3.573], "birefringence": 1.098, "reflectance_below_the_gap": 0.28, "electronic_polarisability_Å3_per_formula_unit": 11.2, "electronic_permittivity_tensor": [[12.8, 0, 0], [0, 12.7, 0], [0, 0, 6.13]], "born_charges_e": [{"site": "Pd", "mean": -0.25, "tensor": [[-0.46, 0.3, 0.11], [-0.46, -0.51, -0.12], [-0.15, -0.05, 0.24]]}, {"site": "Se", "mean": 0.48, "tensor": [[0.69, 0.78, -0.41], [0.9, 0.6, -0.03], [-0.16, -0.08, 0.16]]}, {"site": "S", "mean": -0.24, "tensor": [[-0.23, -0.74, -0.02], [-0.77, -0.08, -0.18], [-0.08, -0.01, -0.39]]}]}, "ground_state": {"method": "r²SCAN+rVV10", "program": "dft", "energy_above_hull_meV_per_atom": 14, "magnetic_order": "none"}, "notes_on_the_results": {"notes": ["Light that passes straight through the layers has indices of 3.564 and 3.573, which differ by 0.009.", "Where the gap without exact exchange is narrow or closed, as it is here, HSE06's electronic permittivity can be far off.", "The remaining notes are on the crystal's structure and ground state.", "In r²SCAN+rVV10, a gap as narrow as this crystal's is often half the real one, or less."]}, "run_times": {"this_property": ["HSE06 single point (12 atoms, 36 k-points): 40 s on 16 vCPUs (Intel Xeon).", "HSE06 DFPT permittivity and Born charges with their ground state (12 atoms, 36 k-points, 384-point k-mesh for the field's response in a reduced basis, 18-point k-mesh for the exact exchange in that response): 47 min on 32 vCPUs (Intel Xeon).", "Together these used 25 vCPU-hours."]}}